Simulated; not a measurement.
{"formula": "Cu6AuZn2", "space_group": "C2/m", "property": "orbital make-up of the electronic states", "method": {"name": "r²SCAN, with Löwdin's projections of the states", "program": "our DFT code", "known_error": "In our tests on 61 crystals, our DFT code and VASP agreed within 0.05 eV on a centre and 1 point on a share nine times in ten, but another choice of orbitals often changes a share by 10 to 60% of itself, and typically moves a centre by 0.1 eV, or by 0.3 for an early metal's d and 0.7 for a metal's p."}, "notes": ["Our DFT code projects the states on free atoms' orbitals, made orthogonal by Löwdin's method, and our own script averages over energy, so counts and shares are approximate.", "A shell's centre is the mean energy of the middle 80% of its filled states, over all its element's atoms, and its marks are the means around their 10% and 90% points. Its count includes its share of the bonds, so a formally empty shell has one too.", "In our tests against measurement (in arXiv:1505.05245 and arXiv:2007.11150), r²SCAN put the d states of Zn and Cd 1.6 to 3.2 eV too high.", "Energies are from the Fermi level, and states are counted down to −12 eV, or −17 for Zn 3d. A shell may have gaps between its marks, so its centre is a mean and needn't be a level. Weight in a distant band can pull a mark far out, and the centre too.", "Densities of states are of both spins, and are converged to about 5%, except beside narrow peaks and in dips. Those at the Fermi level are averaged over about 0.1 eV, so beside a steep edge they take in its tail.", "These states are calculated without spin–orbit coupling, which would split Au 5d."], "caution": "Some of these results are doubtful; see the notes after them.", "structure": {"cell": {"a": 8.277, "b": 3.664, "c": 7.899, "beta": 108.61}, "sites": [["Cu", "4i", 0.0024, 0, 0.3424], ["Cu", "4i", 0.3361, 0, 0.1238], ["Cu", "4i", 0.3369, 0, 0.4486], ["Au", "2a", 0, 0, 0], ["Zn", "4i", 0.324, 0, 0.7642]], "relaxed_in": "r²SCAN", "starting_structure": "a calculated one from the Alexandria database"}, "values": {"filled_shells": {"Cu 3d": {"electrons_per_atom": 9.8, "centre_eV": -3.07, "lower_mark_eV": -4.5, "upper_mark_eV": -2.0}, "Au 5d": {"electrons_per_atom": 9.8, "centre_eV": -5.33, "lower_mark_eV": -7.0, "upper_mark_eV": -2.8}, "Zn 3d": {"electrons_per_atom": 10.0, "centre_eV": -7.74, "lower_mark_eV": -8.0, "upper_mark_eV": -6.9}}, "states_at_the_fermi_level_per_eV_per_atom": 0.27, "mean_states_per_eV_per_atom_in_ranges_from_the_fermi_level": {"−1.5 to 0 eV": 0.32, "−0.3 to 0 eV": 0.27, "0 to 0.3 eV": 0.27, "0 to 1.5 eV": 0.25}, "shares_at_the_fermi_level_percent": {"Cu 3d": 21, "Au 5d": 3, "Zn 3d": 1, "the rest": 75}, "states_at_the_fermi_level_per_eV_per_atom_of_its_element": {"Cu 3d": 0.084, "Au 5d": 0.072, "Zn 3d": 0.007}}, "ground_state": {"method": "r²SCAN", "program": "our DFT code", "energy_above_hull_meV_per_atom": 11, "magnetic_order": "none"}, "notes_on_the_results": {"notes": ["Within 1.5 eV of the Fermi level the density of states, per eV and atom and averaged over about 0.1 eV, is highest (0.40) at −1.40 eV. Within 1.5 eV of the Fermi level it is lowest (0.20) at the upper end of that range.", "The rest of the states lies in shells that aren't named, such as most elements' outer s, or in no orbital, as between the atoms. At the Fermi level it is so large that the named shells are a poor description. Most metals' empty p shells aren't projected on, so their neighbours' counts and shares take in part of that weight."]}, "run_times": {"this_property": ["Our DFT code, r²SCAN single point with density of states (9 atoms, 11×11×11 k-mesh, 21×21×21 k-mesh for the density of states): 1.9 min on 16 vCPUs (AMD EPYC)."]}}